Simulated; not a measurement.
{"formula": "MgS2O6F2", "space_group": "P-3", "property": "Seebeck coefficient against doping and temperature", "of": {"carriers": "electrons"}, "method": {"name": "Boltzmann equation at a constant relaxation time, on r²SCAN's bands with spin–orbit coupling and without rVV10", "program": "The DFT code and BoltzTraP2 26.3.1", "known_error": "In our only tests with gaps over 1 eV in r²SCAN, on three oxides and TiCoSb, whose gaps reach 2.2 eV, it fell short of all 14 measured coefficients, typically by a third."}, "notes": ["BoltzTraP2 interpolated the bands from 106 k-points that symmetry leaves distinct, and misses further points near the edges by about 1 meV.", "Each mass is that of one parabolic band with as many electrons and the same conductivity or Seebeck coefficient.", "The values without an axis are for grains of all orientations side by side.", "While one sign of carrier conducts, the coefficient depends on how the relaxation time changes with energy, and not on its length. The second set of values has scattering in proportion to the density of states, which in doped crystals missed measurements by more, nearly always falling short, and sometimes had the wrong sign.", "The highest power factor is sought among the dopings of 10¹⁷ to 10²¹ per cm³ that give the coefficient the carriers' own sign, and leave the Fermi level within 0.5 eV of the gap.", "Doping only moves the Fermi level in the static crystal's bands, which is crude at 10²¹ per cm³. Phonon drag and polarons are left out, and whether the crystal can be so doped or so heated isn't calculated.", "The remaining notes are on the crystal's structure and ground state.", "The gap in r²SCAN+rVV10 is typically 20 to 30% too narrow, by our tests."], "caution": "Some of these results are doubtful; see the notes after them.", "values": {"net_doping_per_cm3": [1e+18, 1e+19, 1e+20, 1e+21], "seebeck_coefficient_microvolt_per_K": {"300 K": [-428, -236, -81, null], "600 K": [-518, -322, -142, null], "900 K": [-572, -374, -187, null]}, "seebeck_coefficient_with_scattering_by_density_of_states_microvolt_per_K": {"300 K": [-379, -192, -55, null], "600 K": [-470, -276, -105, null], "900 K": [-522, -326, -143, null]}, "seebeck_coefficient_by_axis_microvolt_per_K": {"a": {"300 K": [-428, -236, -81, null], "600 K": [-518, -322, -142, null], "900 K": [-571, -374, -186, null]}, "c": {"300 K": [-429, -236, -82, null], "600 K": [-519, -323, -143, null], "900 K": [-572, -375, -188, null]}}, "conductivity_over_relaxation_time_1e18_per_ohm_m_s": {"300 K": [0.046, 0.46, 4.5, null], "600 K": [0.045, 0.45, 4.4, null], "900 K": [0.044, 0.44, 4.3, null]}, "conductivity_over_relaxation_time_by_axis_1e18_per_ohm_m_s": {"a": {"300 K": [0.047, 0.46, 4.5, null], "600 K": [0.045, 0.45, 4.4, null], "900 K": [0.044, 0.44, 4.3, null]}, "c": {"300 K": [0.045, 0.45, 4.4, null], "600 K": [0.044, 0.44, 4.3, null], "900 K": [0.043, 0.43, 4.3, null]}}, "fermi_level_above_the_conduction_band_bottom_eV": {"300 K": [-0.06, 0.0, 0.12, null], "600 K": [-0.18, -0.06, 0.11, null], "900 K": [-0.32, -0.14, 0.08, null]}, "conductivity_mass_in_electron_masses": {"300 K": [0.61, 0.61, 0.63, null], "600 K": [0.63, 0.63, 0.64, null], "900 K": [0.64, 0.64, 0.65, null]}, "seebeck_mass_in_electron_masses": {"300 K": [0.6, 0.6, 0.61, null], "600 K": [0.61, 0.61, 0.61, null], "900 K": [0.61, 0.61, 0.62, null]}, "highest_power_factor_over_relaxation_time_1e10_W_per_m_K2_s": {"300 K": 3.2, "600 K": 9.0, "900 K": 16}, "doping_at_that_power_factor_per_cm3": {"300 K": 4e+19, "600 K": 1e+20, "900 K": 2e+20}, "seebeck_coefficient_at_that_power_factor_microvolt_per_K": {"300 K": -129, "600 K": -132, "900 K": -136}, "gap_of_these_bands_eV": 7.1}, "structure": {"cell": {"a": 5.038, "c": 6.515}, "sites": [["Mg", "1a", 0, 0, 0], ["S", "2d", "1/3", "2/3", 0.2345], ["O", "6g", 0.0851, 0.3654, 0.1827], ["F", "2d", "1/3", "2/3", 0.4734]], "relaxed_in": "r²SCAN+rVV10", "starting_structure": "a guess, made by putting other elements into another crystal's structure, and relaxing or resizing it with learned potentials"}, "ground_state": {"method": "r²SCAN+rVV10", "program": "dft", "energy_above_hull_meV_per_atom": 0, "magnetic_order": "none"}, "notes_on_the_results": {"notes": ["The bands have a gap of 7.10 eV, against a gap of 7.09 eV without spin–orbit coupling.", "Within 0.3 eV of their bottom, the conduction bands have minima at Γ (one valley).", "A null Seebeck coefficient at one doping is where the Fermi level would lie over 0.5 eV beyond the gap, which wasn't calculated."]}, "run_times": {"this_property": ["r²SCAN single point, 2 runs (11 atoms): 6 s (81 k-points) and 9 s (288 k-points) on 4 vCPUs.", "r²SCAN single point with band energies, 2 runs (11 atoms, 81 k-points): 4 s (bands at 25 k-points) and 11 s (bands at 88 k-points) on 4 vCPUs (AMD EPYC).", "r²SCAN+SOC single point with band energies, 3 runs (11 atoms, 81 k-points): from 8 s (bands at 27 k-points) to 12 s (bands at 67 k-points) on 16 vCPUs (AMD EPYC), summing to 29 s.", "BoltzTraP2, band interpolation and Boltzmann transport (11 atoms, 8 bands, 106 irreducible k-points): 6 s on 4 vCPUs (Intel Xeon).", "BoltzTraP2, band interpolation and search for valleys (11 atoms, 8 bands, 106 irreducible k-points): 2 s on 4 vCPUs (Intel Xeon).", "Together these used 10 vCPU-minutes."]}}